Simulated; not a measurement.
{"formula": "CdSiAsP", "space_group": "I2_12_12_1", "property": "point defect", "of": {"defect": "In on Cd's site"}, "method": {"name": "r²SCAN supercell at one k-point, searched from several starting structures in PBEsol, corrected for its size, and set against HSE06's band edges", "program": "VASP 6.6.1, with our DFT code for the band edges and the permittivity, and pydefect 0.10.1 for the correction", "known_error": "Twenty donors' levels were 0.15 eV from measured ones on average, but the seven deeper than 0.1 eV were 0.4 off and the worst 1.4; formation energies were 0.5 eV off for Schottky and Frenkel pairs, nearly all in halides, and a like calculation of neutral oxygen vacancies was 0.8 eV off."}, "notes": ["Charges from +1 to −1 were calculated, in a supercell of 48 atoms whose images lie 10.7 Å apart. There, at one mean-value k-point, away from Γ, VASP relaxed nine defect structures with PBEsol, and then, with r²SCAN, the best at each charge that the defect held. A relaxation stops, often at its first step in the second functional, once it is predicted to gain under 4 meV more in the first or 8 meV in the second, and that gain is counted. One that runs out of steps may have up to 50 meV left. The size correction (after Kumagai and Oba) uses a static permittivity of 12.6 to 13.2 by axis.", "Only the nearest neighbours are listed, so longer bonds may be left out.", "The remaining notes are on the crystal's structure and ground state.", "The gap in r²SCAN is typically 20 to 30% too narrow, by our tests."], "structure": {"cell": {"a": 5.766, "b": 5.846, "c": 10.705}, "sites": [["Cd", "4c", 0, 0.25, 0.1173], ["Si", "4c", 0, 0.25, 0.6208], ["As", "4a", 0.2884, 0, 0.25], ["P", "4b", 0.25, 0.5485, 0]], "relaxed_in": "r²SCAN", "starting_structure": "a calculated one, made by putting other elements into a structure from the Materials Project or the Crystallography Open Database and relaxing it with the learned potential PET-OMat"}, "values": {"host_band_gap_eV": 1.85, "stable_charges": [1, 0], "transition_levels": [{"charges": "+1/0", "above_valence_band_eV": 1.82, "below_conduction_band_eV": 0.03, "kind": "shallow donor"}], "formation_energy_with_fermi_level_at_valence_band_top_eV": {"+1": -0.56, "0": 1.27, "-1": 3.42}, "formation_energy_with_fermi_level_in_mid_gap_eV": 0.37, "growth_for_these_energies": {"favours_the_defect": "most", "chemical_potentials_from_elements_at_0_K_eV": {"In": -0.53, "Cd": -0.32}, "in_equilibrium_with": ["the phases into which the crystal would decompose, in its place", "solid CdSiP₂ from the Materials Project", "solid InAs from the Materials Project", "solid SiAs (structure by analogy)"]}}, "ground_state": {"method": "r²SCAN", "program": "our DFT code", "energy_above_hull_meV_per_atom": 6, "magnetic_order": "none"}, "notes_on_the_results": {"notes": ["Aligned by the mean electrostatic potential, HSE06's valence-band top lies 0.25 eV below r²SCAN's, and its conduction-band bottom 0.11 eV above r²SCAN's, whose gap is 1.49 eV with the supercell's settings. Unless it is said below, a deep level stays put while those edges move, so its depth changes by that edge's shift.", "The level (+1/0) is shallow: no deeper state of its electron was found by a search that began in PBEsol, and a hydrogen-like model with a calculated band mass of 0.32 free-electron masses binds it by roughly 0.026 eV. No negative state was found to be stable in the gap (though the crossing (+1/−1) lies only 0.14 eV inside the conduction band).", "At a charge of +1, it has 2 P at 2.59 Å and 2 As at 2.62 Å, where Cd had 2 P at 2.59 Å and 2 As at 2.63 Å.", "At a charge of −1 it or the atoms near it can rearrange, but the best such structure that was found misses being stable by 0.30 eV where it comes nearest: it has 2 P at 2.59 to 2.65 Å and 2 As at 2.67 to 2.97 Å, where Cd had 2 P at 2.59 Å and 2 As at 2.63 Å, and lies 0.6 Å off the site.", "These energies put the crystal 6 meV per atom above its competing phases of other formulas, which is within the functional's error, so it is taken as level with them, which narrows the chemical potentials' range or fixes them.", "With the Fermi level less than 0.56 eV above the valence-band top its energy is below zero, so it would form until it had pushed the Fermi level back."]}, "run_times": {"this_property": ["Our DFT code, r²SCAN single point (8 atoms, 72 k-points): 8 s on 4 vCPUs (AMD EPYC).", "Our DFT code, HSE06 single point with band energies (8 atoms, 75 k-points, bands at 5 k-points): 75 s on 16 vCPUs (AMD EPYC).", "Our DFT code, r²SCAN single point with band energies (8 atoms, 5×5×5 k-mesh, bands at 4 k-points): 13 s on 4 vCPUs (AMD EPYC).", "Our DFT code, r²SCAN DFPT Γ-point phonons, permittivity and Born charges with their ground state (8 atoms, 128 k-points, further k-points of its own for the field's response): 43 s on 16 vCPUs (AMD EPYC).", "pydefect, finite-size charge corrections, 8 runs: 1 to 3 s each on 4 vCPUs, summing to 14 s.", "Its runs, timed or not, include those on the perfect crystal, and any on an element, but not those behind its hull of competing phases."]}}